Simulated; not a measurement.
{"formula": "Sr2Ir4SnAs3", "space_group": "P-4m2", "property": "optical response and colour of a metal", "method": {"name": "r²SCAN", "program": "dft", "known_error": "In our tests on 21 metals, its reflectance near 633 nm missed the measured one by 4 percentage points in the median, but by 19 to 28 in copper, TiN and AuAl₂, and in an earlier test by 38 in VN."}, "notes": ["The spectrum is that of independent particles, without local fields or spin–orbit coupling. The free electrons' damping isn't calculated, but taken as 0.1 eV. The transitions between bands are smeared by 0.1 eV, and their lifetimes, which would smooth peaks and dips, are left out.", "A reflectance is a flat surface's at normal incidence, and the colour is that of its mirror reflection in daylight. They and ε are means over polarisations. The film is free-standing and has that mean ε, and the sunlight is AM1.5G. The sphere is far smaller than the wavelength, and a value for a range is a mean over photon energy.", "The lowest plasmon is taken as the first energy at which ε₁ rises through zero with an ε₂ under 2, or under 5 if that zero is sharp. The strongest peak of energy loss can lie far higher. Over 8 eV ε₁ often grazes zero, so the plasmon can be many eV wide, and another zero could have counted. Its energy hasn't been tested against measurement."], "structure": {"cell": {"a": 4.296, "c": 10.524}, "sites": [["Sr", "2g", 0, 0.5, 0.2461], ["Ir", "1a", 0, 0, 0], ["Ir", "1b", 0.5, 0.5, 0], ["Ir", "2g", 0, 0.5, 0.6368], ["Sn", "1c", 0.5, 0.5, 0.5], ["As", "1d", 0, 0, 0.5], ["As", "2g", 0, 0.5, 0.8691]], "relaxed_in": "r²SCAN", "starting_structure": "a calculated one from the Alexandria database"}, "values": {"unscreened_plasma_energy_of_free_electrons_eV": 3.58, "least_unscreened_plasma_energy_over_polarisations_eV": 2.74, "polarisation_of_plasmon_and_onset": "across c", "lowest_plasmon_eV": 17.01, "interband_onset_eV": null, "reflectance_percent": {"450 nm": 42, "550 nm": 45, "633 nm": 53, "650 nm": 55}, "permittivity_at_633_nm": {"ε1": -3.0, "ε2": 13}, "interband_ε2": {"0.5 eV": 48, "0.75 eV": 42, "1 eV": 33, "1.25 eV": 27, "1.5 eV": 23, "2 eV": 12, "3 eV": 9.1, "5 eV": 6.5}, "plasmonic_quality_−ε1/ε2_at_633_nm": 0.24, "colour_CIELAB": {"L*": 74, "a*": 4, "b*": 5, "C*": 6}, "sunlight_absorbed_by_an_opaque_piece_percent": 46, "daylight_through_a_10_nm_film_percent": 36, "width_of_hyperbolic_range_eV": 0.0, "absorption_of_a_small_sphere_in_water_um2_per_um3": {"400 to 700 nm": 21, "700 to 1350 nm": 5.8}, "mean_interband_ε2_from_800_to_2500_nm": 34}, "ground_state": {"method": "r²SCAN", "program": "dft", "energy_above_hull_meV_per_atom": 98, "magnetic_order": "none"}, "notes_on_the_results": {"notes": ["The free electrons' plasma energy is 3.58 eV (3.9 across c and 2.7 along c). The plasmon is given for light polarised across c, where the crystal conducts best. That polarisation's ε₁ first rises through zero at 1.07 eV, but with an ε₂ of 20 that is too damped to count as a plasmon. The lowest zero that is sharp, or has little loss, is the plasmon at 17.01 eV.", "Up to 8 eV, the mean ε₂ of the transitions between bands has a local peak of 8.7 at 6.0 eV. For light polarised across c, the ε₂ of the transitions between bands is already over 1 at 0.3 eV, the lowest energy that is looked at, so no onset is given. A clear window, in which it stays under 1 just above the plasmon, is looked for only where the plasmon lies under 5 eV.", "At 633 nm, by axis, ε is −0.20 + 13i across c and −8.7 + 11i along c. Depending on the polarisation, it reflects 47% across c and 64% along c, a contrast of 17 points.", "The absorption of a small sphere of it in water has no strong, clear peak between 0.5 and 5 eV, but rises to 42 μm² per μm³ by 5 eV. The sphere's plasmon needs ε₁ near −3.5 and a small ε₂.", "From 1.98 eV to 3.06 eV, ε₁ is negative for one polarisation and positive for another, and that is the widest of several such stretches. But to count as hyperbolic it has to be larger in size than ε₂ in both, and no such range is 0.05 eV wide. Within that stretch it comes nearest at 2.21 eV, where ε is 2.0 + 13i across c and −3.3 + 8.8i along c."]}, "run_times": {"this_property": ["r²SCAN single point with independent-particle optics (10 atoms, 294 k-points, 147-point k-mesh for the optics, 163 bands, k·p interpolation between the k-points): 3.2 min on 4 vCPUs (Intel Xeon)."]}}